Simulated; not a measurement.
{"formula": "SrCoZr2N4", "space_group": "Cmcm", "property": "magnetic ground state among collinear orders", "method": {"name": "r²SCAN", "program": "dft", "known_error": "On insulators without a U in our tests, it told rightly whether a magnet has a net moment or is an antiferromagnet in 124 of 135, missed measured ordered moments by 0.4 μB on average, and gave an order to 9 of 22 that really have none. Its competing phases and elements may have used any of our builds. Put on one zero, their energies agreed within 0.13 meV per atom in nine of ten, but about one magnetic run in fifty ended in another state."}, "notes": ["The moments are spins alone, and a site's is that within a sphere whose radius is about 0.4 of its atom's shortest bond.", "A label such as N2 counts that element's sites, in the structure's order."], "caution": "Some of these results are doubtful; see the notes after them.", "values": {"magnetic_order": "antiferromagnetic", "kind_of_order_is_decided_in_this_method": true, "net_moment_μB_per_formula_unit": 0.0, "site_moments_μB": {"Co": [1.86, -1.86], "N2": [0.03, -0.03], "N3": [0.08, -0.08]}, "list_of_orders": [{"order": "the ground state's order (spins opposed in all of the Co–Co pairs at 3.31 Å, half at 5.82 Å and all at 6.77 Å)", "energy_meV_per_magnetic_atom": -129}, {"order": "spins opposed in all of the Co–Co pairs at 3.31 Å, half at 5.82 Å and none at 6.77 Å", "energy_meV_per_magnetic_atom": -127}, {"order": "spins opposed in all of the Co–Co pairs at 3.31 Å, half at 5.82 Å and half at 6.77 Å", "energy_meV_per_magnetic_atom": -122}, {"order": "spins opposed in half of the Co–Co pairs at 3.31 Å, 3/4 at 5.82 Å and none at 6.77 Å", "energy_meV_per_magnetic_atom": -82}, {"order": "parallel spins", "energy_meV_per_magnetic_atom": 0}]}, "structure": {"cell": {"a": 3.299, "b": 11.179, "c": 11.262}, "sites": [["Sr", "4c", 0, 0.1014, 0.25], ["Co", "4c", 0, 0.8356, 0.25], ["Zr", "8f", 0, 0.3657, 0.0507], ["N", "4a", 0, 0, 0], ["N", "4c", 0, 0.4257, 0.25], ["N", "8f", 0, 0.2594, 0.607]], "relaxed_in": "r²SCAN", "starting_structure": "a calculated one from the Alexandria database"}, "ground_state": {"method": "r²SCAN", "program": "dft", "energy_above_hull_meV_per_atom": 0}, "notes_on_the_results": {"notes": ["By their coarse meshes of k-points, the list's energies can be several meV off.", "Spins are opposed in all of the Co–Co pairs at 3.30 Å. The spins form (110) layers 1.0 to 2.1 Å apart, two up and two down.", "This is the lowest state found from 13 collinear starts. The list's distances and energies, per Co, are from rougher runs with fewer k-points, on the structure relaxed from parallel spins. With the two compared states relaxed and with the full k-points, this state lies 144 meV per Co below parallel spins. The list leaves out further states, from −80 up. In the list, the state at 0 is a metal.", "In its magnetic order, a distortion strains the crystal by up to 0.3% and shifts atoms by up to 0.03 Å, which is averaged out in the structure that is given. Before that averaging, Co has 4 N (1 at 1.91, 2 at 1.93 and 1 at 1.95 Å).", "Without a U, the gap in r²SCAN of a compound with moments on an open d shell can be several times too narrow."]}}